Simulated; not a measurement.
{"formula": "W", "space_group": "Im-3m", "property": "relaxed structure and ground state", "method": {"name": "PBEsol", "program": "dft", "in_general": "The crystal is relaxed with density functional theory in a plane-wave PAW code, using PBEsol, a GGA functional, with spin. DFT starts from a learned potential's guess (PET-MAD or PET-OMat) where that lies near the starting structure, and from the starting structure too where the guess goes far. A few collinear magnetic orders are tried wherever a moment survives, and the relaxation keeps the starting symmetry unless such an order lowers it. All this is at 0 K, for perfectly ordered crystals, without zero-point energy, spin–orbit coupling, a Hubbard U or long-range dispersion forces."}, "structure": {"cell": {"a": 3.154}, "sites": [["W", "2a", 0, 0, 0]], "relaxed_in": "PBEsol", "starting_structure": "a measured one from the Crystallography Open Database", "before_relaxation": {"space_group": "Im-3m", "cell": {"a": 3.165}, "sites": [["W", "2a", 0, 0, 0]]}}, "values": {"volume_Å3_per_atom": 15.69, "density_g_per_cm3": 19.46, "formation_energy_eV_per_atom": 0.0, "band_gap_eV": 0.0, "magnetic_order": "none"}, "measured": ["Measured at 298 K: a = 3.165 Å (Dubrovinsky and Saxena, Physics and Chemistry of Minerals, 1997; COD 9006486). The relaxed volume is 1.0% smaller."], "notes_on_the_results": {"notes": ["Relaxed W: space group Im-3m, 1 atom in the primitive cell, 15.69 Å³ per atom, 19.46 g/cm³", "Neighbours: W has 14 W (8 at 2.73 and 6 at 3.15 Å).", "Formation energy: 0.000 eV per atom, from bcc W (space group Im-3m).", "Magnetism: no moments. No lower state came from starting with parallel spins.", "Band gap (PBEsol): none, so it is a metal. The density of states at the Fermi level, averaged over about 0.1 eV, is 0.44 per eV per atom."]}, "run_times": {"this_calculation": ["PBEsol single point, 3 runs (1 atom): from 1 s (15×15×15 k-mesh, light settings) to 2 s (15×15×15 k-mesh, spin-polarised, light settings) on 4 vCPUs, summing to 5 s.", "PBEsol relaxation, 2 runs (1 atom): 3 s (18×18×18 k-mesh, 5 steps) and 4 s (24×24×24 k-mesh, 4 steps) on 4 vCPUs (AMD EPYC).", "PBEsol single point with band energies (1 atom, 14×14×14 k-mesh, bands at 413 k-points): 1 s on 4 vCPUs (AMD EPYC).", "Together these used 52 vCPU-seconds."]}}